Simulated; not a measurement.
{"film": "amorphous In–Ga oxide (In:Ga = 1:2)", "defect": "an oxygen vacancy", "method": "Plane-wave PAW DFT in VASP 6.6.1, with the potentials In_d, Ga_d_GW, Zn, O and H, at 450 eV, in a periodic amorphous cell of about 72 metal atoms, made self-consistent at the one k-point (¼, ¼, ¼). Each run begins with a rough one in PBEsol, which in a charged cell gives a BRMIX warning, as it starts from neutral atoms. Every run is a single point at a structure that r²SCAN relaxed in our DFT code, in a cell that a learned potential had quenched. A defect's structure is a minimum from a search about one site. It needn't be the lowest there, nor its charge the stable one. The cell has one defect for about 100 O, and a uniform background cancels any charge. Its O are matched to the perfect film's by the least movement, which also names any vacant site, and a distance from the defect is from the nearest of that site and its H. r²SCAN and LAK are meta-GGAs, and HSE06 is a screened hybrid. A quadrupole coupling, as NMR sees it, is C_Q = eQV_zz/h, where V_zz is the largest principal value in size of the electric field gradient at the nucleus, with the atoms at rest and no spin. η is that tensor's asymmetry, from 0 to 1, and near 1 the sign of C_Q means little. Q is 2.85783 for ²H, −25.58 for ¹⁷O, 772 for ¹¹⁵In, 107 for ⁷¹Ga and 122 for ⁶⁷Zn, in mb (Pyykkö, Mol. Phys. 116, 1328, 2018), the last good to 8%. The cores are frozen, so their polarisation is left out. The atoms described are any H, any hydroxyl's O, the nearest metal to any H on metal and, where electrons are trapped, the nearby metal or pair of metals whose spheres gain most s electrons in r²SCAN. Beside an H, those must also match the metals that hold the electrons in our DFT code. If that leaves no O or no metal, the most changed one is added, which is that within 4 Å whose 1s level the defect moves most, up or down. In, Ga and Zn count as bonded to O within 2.65, 2.35 and 2.5 Å, and to H within 2.45, 2.2 and 2.25, and H to O within 1.3.", "film's_making": "The film is modelled by 8 cubic, periodic and stoichiometric cells of 180 atoms, with no surface and no hydrogen of their own. A learned potential cooled each from a melt, at 10 K/ps from 1,900 to 700 K, at no pressure. r²SCAN relaxed the cells to zero pressure, though a cube keeps a shear stress of about 1 GPa, and aged them: it put a vacancy (neutral, and +2) or a proton at each O, or a hydride beside each metal atom, relaxed, undid that and relaxed again, and kept any form that was over 0.04 eV lower with no O–O or metal–metal bond. A wider search can still find lower ones. A sputtered or ALD film isn't made so, and its structure may differ.", "known_errors": "Against PySCF's r²SCAN with all electrons in 11 small molecules, the gradients at In, Ga and Zn were on average 10 to 12% too small with the usual potentials, and 2 to 4% with semicore ones, which free the next s and p shells. With either they were about 4% too small at O, and 3% too large at H. In four cells of amorphous InGaZnO₄, semicore potentials raised In's by 10%, Ga's by 9% and Zn's by 4%. No value here is corrected for that. In five defects' cells with the usual potentials, a cutoff of 600 eV or four k-points moved an element's in r²SCAN by under 1% on average. No larger cell was tried, and no second code has repeated a film.", "lab_check": "Against seven measured couplings of Zn, Ga and O in crystalline oxides and hydroxides, r²SCAN's median miss was 20%, which misses our bar of 15%, LAK's 20% and HSE06's 18%. r²SCAN's were 20 to 26% too small at three Ga, 43% at the one Zn, and up to 17% too large at three O. With semicore potentials, which we tried afterwards, its median miss was 18%. We found none at In or H, or in a film.", "series": "Quadrupole couplings: oxygen vacancies in amorphous In–Ga oxide (In:Ga = 1:2)", "cell": {"name": "cell 3, site 99", "atoms_with_no_defect": "In24 Ga48 O108", "side_Å": 12.97, "film's_density_g/cm³": 5.82}, "charge": "+2", "metals_about_the_vacant_site_in_the_perfect_film": "Ga3", "atoms_within_4_Å_of_the_defect_or_described_below,_by_their_numbers_in_this_cell,_xyz_in_Å": "the vacant site: 0.00 0.00 0.00; O 72: -1.15 0.99 -0.26; Ga 30: 0.37 2.05 0.03; Ga 62: 1.45 -1.84 -0.71; Ga 59: -2.25 0.31 1.07; O 173: -1.15 -0.38 2.37; O 78: 0.23 -2.08 -1.99; O 138: 2.71 -0.59 -0.89; O 75: 2.20 -0.05 2.05; O 152: 2.24 2.04 0.15; O 168: 0.11 2.58 1.73; In 3: 0.48 0.99 3.01; O 109: -1.44 -2.95 0.22; Ga 61: 3.21 0.47 0.57; O 156: 0.15 2.94 -1.54; O 136: -0.60 0.72 -3.21; In 7: -1.77 1.99 -2.07; O 139: -3.36 -0.94 0.24; O 132: 1.65 -3.13 0.47; Ga 58: -1.58 -2.88 -1.65; O 106: -2.88 1.82 2.05", "nuclei": [{"nucleus": "¹⁷O of atom 106", "is": "the most changed O within 4 Å", "neighbours_(and_how_many_O_each_metal_has)": "Ga at 1.90 Å (4 O), Ga at 2.02 Å (5 O), In at 2.04 Å (4 O)", "from_the_defect_Å": 3.97, "in_the_perfect_film": "Ga at 1.79 Å (4 O), In at 2.02 Å (5 O), In at 2.12 Å (6 O)", "moved_from_there_Å": 1.11, "in_the_perfect_film_in_r²SCAN": {"C_Q_MHz": -4.9, "η": 1.0}, "C_Q_MHz": {"r²SCAN": 6.22, "LAK": 5.92, "HSE06": 6.38}, "η": {"r²SCAN": 0.19, "LAK": 0.22, "HSE06": 0.17}}, {"nucleus": "⁷¹Ga of atom 62", "is": "the most changed metal within 4 Å", "neighbours": "O at 1.77, 1.78 and 1.78 Å; nearest metal Ga at 2.88 Å", "from_the_defect_Å": 2.45, "in_the_perfect_film": "O at 1.85, 1.85, 1.85 and 1.88 Å; nearest metal Ga at 3.08 Å", "moved_from_there_Å": 0.59, "in_the_perfect_film_in_r²SCAN": {"C_Q_MHz": 16.7, "η": 0.41}, "C_Q_MHz": {"r²SCAN": 64.5, "LAK": 64.6, "HSE06": 66.8}, "η": {"r²SCAN": 0.09, "LAK": 0.08, "HSE06": 0.09}}], "other_atoms_within_4_Å": {"columns": "the atom (and its neighbours), its distance from the defect in Å, C_Q in MHz in the perfect film in r²SCAN, the same here in r²SCAN, LAK and HSE06, and η here in r²SCAN", "rows": ["O 72 (InGa2, was In2Ga) 1.54 5.41 5.09 4.74 5.29 0.53", "Ga 30 (4 O) 2.09 -18.3 33.7 33.6 34.7 0.38", "Ga 59 (4 O) 2.51 22.6 8.1 8.1 8.5 0.91", "O 173 (InGa2) 2.66 4.97 5.42 5.04 5.65 0.43", "O 78 (Ga3) 2.89 6.00 6.12 5.72 6.32 0.17", "O 138 (Ga3) 2.91 4.51 5.18 4.79 5.43 0.73", "O 75 (InGa2) 3.01 4.61 4.37 4.02 4.61 0.50", "O 152 (InGa2) 3.03 4.70 5.59 5.29 5.77 0.38", "O 168 (In2Ga) 3.10 5.56 5.66 5.32 5.85 0.05", "In 3 (5 O, was 6 O) 3.21 400 -369 -366 -391 0.58", "O 109 (InGa2) 3.29 4.59 5.31 4.94 5.55 0.51", "Ga 61 (5 O) 3.30 12.9 15.6 15.6 16.0 0.64", "O 156 (InGa2) 3.32 -4.70 4.18 3.75 4.45 0.84", "O 136 (In2Ga) 3.34 5.23 5.13 4.72 5.38 0.44", "In 7 (6 O, was 5 O) 3.37 -118 -114 -113 -121 0.88", "O 139 (InGa2) 3.50 6.10 6.54 6.13 6.75 0.57", "O 132 (InGa2) 3.57 6.17 6.03 5.64 6.26 0.25", "Ga 58 (5 O) 3.68 -14.4 -18.9 -19.1 -19.6 0.54"]}, "run_times": ["r²SCAN ground state, with core levels and field gradients, in VASP, 2 runs (179 to 180 atoms): 783 to 1,068 s each on 16 vCPUs (Intel Xeon).", "LAK ground state, with core levels and field gradients, in VASP (179 atoms): 944 s on 16 vCPUs (AMD EPYC).", "HSE06 ground state, with core levels and field gradients, in VASP (179 atoms): 3,754 s on 16 vCPUs (Intel Xeon)."]}